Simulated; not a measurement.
{"series": "SiH3CH3* → SiH2CH3* + H* on CsCl-type RuSi(110)", "what_changes": "the layer that covers the face", "about": "These values are gathered from the members' own records, and the series may have further members that aren't given here. A pair of members is compared in the methods that have both. The methods disagree on it if two put it in opposite orders, each by more than any stated margin, and it's otherwise too close to tell if one is within that margin. Signs are counted likewise. A percentage is null where the mean size is within the margin. Agreement between methods doesn't show that they're right.", "quantities": [{"quantity": "the top above the free molecule, in eV", "methods_and_checks": ["Plane-wave PAW DFT. rev-vdW-DF2 made the structures and vibrations, from starts that learned potentials proposed, and r²SCAN+rVV10, optB88-vdW and RPBE are single points on those structures. optB88-vdW is close kin to rev-vdW-DF2, so their agreement shows little. RPBE has no dispersion, so it binds large fragments too weakly, to the slab and to each other. A star marks what is adsorbed. Energies are electronic, with no zero-point energy unless they say so. PET-MAD ran with D3 dispersion. A covered cell keeps its whole layer, and no barrier to getting through that is counted. Against 15 barriers of small molecules on Ru, Rh, Ir and NiAl, derived from measurements (three are those of functionals that match molecular beams, one of them RPBE), the mean absolute error was 0.41 eV (46% of the mean size) in rev-vdW-DF2, 0.50 (55%) in r²SCAN+rVV10, 0.35 (39%) in optB88-vdW and 0.16 (18%) in RPBE. On average rev-vdW-DF2 put the 7 from the gas 0.56 eV (77%) too low, the 5 splittings on the surface 0.29 eV (31%) too low and the 3 recombinations 0.28 eV (22%) too high. In rev-vdW-DF2, 29 differences between them of over 0.2 eV (0.87 on average) were 58% off, and 86% had the right sign. So rev-vdW-DF2 missed our pass mark (0.2 eV and 25%, with differences under 50% off and 85% right in sign). RPBE met it. Trends between faces are barely tested. No measured case had a halogen, a precursor or a large ligand, or was on Mo or a silicide. That check is of clean faces. Among spectators only two values were checked, water's binding among O on Ru and CO's barrier to burning among O on Rh (with 0.44 of a layer, against the measured 0.5), and the mean absolute error was 0.18 eV (20% of the mean size) in rev-vdW-DF2, 0.33 (37%) in r²SCAN+rVV10, 0.18 (21%) in optB88-vdW and 0.27 (30%) in RPBE. These are too few for a pass."], "members": [{"member": "none", "rev-vdW-DF2": -1.29, "r²SCAN+rVV10": -1.41, "optB88-vdW": -1.11, "RPBE": -0.48}, {"member": "tmm*, 2 in the cell, or 2.1 a nm² (tmm is trimethylenemethane, C4H6)", "note": "Its own record lists doubts.", "rev-vdW-DF2": -1.09, "r²SCAN+rVV10": -1.18, "optB88-vdW": -0.98, "RPBE": -0.01}, {"member": "PF3*, 3 in the cell, or 3.1 a nm²", "note": "Its own record lists doubts.", "rev-vdW-DF2": -1.05, "r²SCAN+rVV10": -1.18, "optB88-vdW": -0.92, "RPBE": 0.0}, {"member": "CO*, 6 in the cell, or 6.2 a nm²", "note": "Its own record lists doubts.", "rev-vdW-DF2": -0.42, "r²SCAN+rVV10": -0.59, "optB88-vdW": -0.27, "RPBE": 0.76}, {"member": "Cl*, 7 in the cell, or 7.2 a nm²", "note": "Its own record lists doubts. ", "rev-vdW-DF2": -0.46, "r²SCAN+rVV10": -0.41, "optB88-vdW": -0.42, "RPBE": 0.72}, {"member": "CH3*, 8 in the cell, or 8.2 a nm²", "note": "Its own record lists doubts. ", "rev-vdW-DF2": 0.0, "r²SCAN+rVV10": 0.01, "optB88-vdW": 0.0, "RPBE": 1.28}, {"member": "O*, 13 in the cell, or 13.4 a nm²", "note": "Its own record lists doubts. ", "rev-vdW-DF2": 0.56, "r²SCAN+rVV10": 0.33, "optB88-vdW": 0.6, "RPBE": 1.85}, {"member": "Si*, 14 in the cell, or 14.4 a nm²", "note": "Its own record lists doubts.", "rev-vdW-DF2": 0.48, "r²SCAN+rVV10": 0.46, "optB88-vdW": 0.45, "RPBE": 1.12}], "agreement": {"margin": 0.05, "all methods but RPBE": {"on_each_member's_sign": {"agree": 7, "disagree": 0, "too_close_to_tell": 1}, "on_each_pair's_order": {"agree": 25, "disagree": 2, "too_close_to_tell": 1}}, "all methods": {"on_each_member's_sign": {"agree": 3, "disagree": 2, "too_close_to_tell": 3}, "on_each_pair's_order": {"agree": 24, "disagree": 3, "too_close_to_tell": 1}}, "r²SCAN+rVV10 against rev-vdW-DF2": {"on_each_member's_sign": {"agree": 7, "disagree": 0, "too_close_to_tell": 1}, "on_each_pair's_order": {"agree": 25, "disagree": 1, "too_close_to_tell": 2}, "mean_difference": -0.0875, "mean_absolute_difference_as_percent_of_the_mean_size": 15.3, "mean_absolute_difference_in_changes_between_members_as_percent_of_their_mean_size": 13.4}, "optB88-vdW against rev-vdW-DF2": {"on_each_member's_sign": {"agree": 7, "disagree": 0, "too_close_to_tell": 1}, "on_each_pair's_order": {"agree": 26, "disagree": 0, "too_close_to_tell": 2}, "mean_difference": 0.0775, "mean_absolute_difference_as_percent_of_the_mean_size": 12.7, "mean_absolute_difference_in_changes_between_members_as_percent_of_their_mean_size": 10.7}, "RPBE against rev-vdW-DF2": {"on_each_member's_sign": {"agree": 3, "disagree": 2, "too_close_to_tell": 3}, "on_each_pair's_order": {"agree": 25, "disagree": 1, "too_close_to_tell": 2}, "mean_difference": 1.06, "mean_absolute_difference_as_percent_of_the_mean_size": 159.1, "mean_absolute_difference_in_changes_between_members_as_percent_of_their_mean_size": 30.8}}}]}